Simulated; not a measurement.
{"formula": "CaLaCu2", "space_group": "Amm2", "property": "Bader charges", "method": {"name": "r²SCAN, with Bader's analysis of the density", "program": "our DFT code", "known_error": "In our tests on over 100 crystals, our DFT code's and VASP's mean charges of an element differed by 0.01 e in the median, and by about 0.3 e at most, in perchlorates, where our DFT code's match a calculation with all the electrons."}, "notes": ["A Bader charge is not an oxidation state: in a salt it's usually smaller, and in an alloy it also counts how the atoms share the space.", "Our own script averages the atoms' charges, and gives any maximum of the density on a bond between two like atoms of a non-metal or metalloid to those atoms.", "Electrons between the atoms, as in an electride, count as an atom's unless the density has a maximum there."], "caution": "The crystal's structure or ground state is in some doubt; see the notes after the results.", "structure": {"cell": {"a": 4.44, "b": 4.057, "c": 10.809}, "sites": [["Ca", "2a", 0, 0, 0], ["La", "2b", 0.5, 0, 0.2782], ["Cu", "2a", 0, 0, 0.702], ["Cu", "2b", 0.5, 0, 0.5771]], "relaxed_in": "r²SCAN", "starting_structure": "a calculated one from the Open Quantum Materials Database"}, "values": {"mean_charges_e": {"Ca": 1.29, "La": 1.16, "Cu": -1.22}, "mean_basin_volumes_Å3": {"Ca": 15.8, "La": 27.3, "Cu": 27.1}}, "ground_state": {"method": "r²SCAN", "program": "our DFT code", "energy_above_hull_meV_per_atom": 33, "magnetic_order": "none"}, "notes_on_the_results": {"notes": ["The remaining notes are on the crystal's structure and ground state.", "Another structure of this formula, one built by analogy with a form of LaEuCu₂, in space group P2_1/m, lies 28 meV per atom below the crystal."]}, "run_times": {"this_property": ["Our DFT code, r²SCAN single point with Bader charges (4 atoms, 2,112 k-points): 62 s on 4 vCPUs (AMD EPYC)."]}}